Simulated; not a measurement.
{"formula": "Ir2CuSn4", "space_group": "R-3m", "property": "plasma frequency and Fermi velocity", "method": {"name": "r²SCAN", "program": "The DFT code and BoltzTraP2 26.3.1", "known_error": "In our tests on 28 metals, its plasma frequencies missed the measured ones by 13% in the median and were mostly too high, most of all in the magnets Fe and FeSn, at 1.7 and 2.6 times the measured."}, "notes": ["BoltzTraP2 interpolated the bands from 169 irreducible k-points. The sums over the Fermi surface are at 300 K, without spin–orbit coupling. The plasma frequency is Drude's, unscreened. All electrons are taken to have one mean free path λ, which isn't calculated. Correlations that make electrons heavier are left out."], "structure": {"cell": {"a": 4.247, "c": 27.265}, "sites": [["Ir", "6c", 0, 0, 0.0953], ["Cu", "3a", 0, 0, 0], ["Sn", "6c", 0, 0, 0.1996], ["Sn", "6c", 0, 0, 0.3828]], "relaxed_in": "r²SCAN", "starting_structure": "a calculated one from the Alexandria database"}, "values": {"plasma_frequency_eV": 5.49, "rms_fermi_velocity_1e5_m_per_s": 7.89, "resistivity_times_mean_free_path_1e-16_ohm_m2": 13.1, "lowest_plasma_frequency_eV": 3.71, "highest_plasma_frequency_eV": 6.19, "resistivity_times_mean_free_path_along_best_axis_1e-16_ohm_m2": 10.4, "resistivity_times_mean_free_path_along_worst_axis_1e-16_ohm_m2": 28.4}, "ground_state": {"method": "r²SCAN", "program": "dft", "energy_above_hull_meV_per_atom": 64, "magnetic_order": "none"}, "notes_on_the_results": {"notes": ["The plasma frequency is 6.19 eV in the ab plane and 3.71 along c, with a root mean square of 5.49. On their own k-mesh, these sums have 0.38 states per eV and atom at the Fermi level.", "The resistivity times λ is 10.4 × 10⁻¹⁶ Ω m² in the ab plane and 28.4 along c, with a harmonic mean of 13.1."]}, "run_times": {"this_property": ["r²SCAN single point with band energies, 2 runs (7 atoms, 392 k-points): 14 s (bands at 66 k-points) and 22 s (bands at 169 k-points) on 4 vCPUs (AMD EPYC).", "r²SCAN single point with band energies (7 atoms, 392 k-points, bands at 320 k-points): 11 s on 16 vCPUs (AMD EPYC).", "BoltzTraP2, band interpolation and Boltzmann transport, 2 runs (7 atoms, 6 bands): 8 s (66 irreducible k-points) and 8 s (169 irreducible k-points) on 4 vCPUs (AMD EPYC).", "Together these used 6.4 vCPU-minutes."]}}